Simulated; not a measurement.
{"formula": "Cs2CaH4", "space_group": "I4/mmm", "property": "infrared spectrum", "method": {"name": "r²SCAN, from the harmonic vibrations at Γ and the Born charges", "program": "dft", "known_error": "In our tests of r²SCAN on 200 measured infrared and Raman lines of 41 crystals, half of the frequencies were within 1.6% and nine in ten within 7%, soft ones worst, but no intensity was compared with a measurement."}, "notes": ["By symmetry, the optical modes are 2A1g + 2Eg, seen in Raman spectra alone; 3A2u + 4Eu, seen in infrared spectra alone; and B2u, seen in neither.", "Only a few kinds of bond are examined in naming a mode's motion, so it may also stretch others.", "The lines are at their harmonic, transverse frequencies. Stability away from Γ wasn't calculated. Intensities are areas, averaged over directions and for a mole of the formula as it's written. A relative one has the largest as 100, and is null where symmetry forbids the line. Brackets give the direction of the field that is absorbed. Only the main shares of the kinetic energy are given.", "The remaining notes are on the crystal's structure and ground state.", "The gap in r²SCAN is typically 20 to 30% too narrow, by our tests."], "values": {"infrared_active_lines": 7, "strongest_line_cm-1": 503, "its_intensity_km_per_mol": 3979, "total_intensity_km_per_mol": 12234, "highest_polar_longitudinal_frequency_cm-1": 1104, "lines": [{"frequency_cm-1": 49, "symmetry": "Eg", "relative_intensity": null, "raman_active": true, "kinetic_energy": "Cs 100%"}, {"frequency_cm-1": 70, "symmetry": "A1g", "relative_intensity": null, "raman_active": true, "kinetic_energy": "Cs 100%"}, {"frequency_cm-1": 117, "symmetry": "Eu (⊥ c)", "relative_intensity": 1, "raman_active": false, "kinetic_energy": "Ca 82%"}, {"frequency_cm-1": 126, "symmetry": "A2u (∥ c)", "relative_intensity": 2, "raman_active": false, "kinetic_energy": "Ca 81%"}, {"frequency_cm-1": 439, "symmetry": "Eu (⊥ c)", "relative_intensity": 64, "raman_active": false, "kinetic_energy": "H 99%"}, {"frequency_cm-1": 476, "symmetry": "Eg", "relative_intensity": null, "raman_active": true, "kinetic_energy": "H 100%"}, {"frequency_cm-1": 503, "symmetry": "Eu (⊥ c)", "relative_intensity": 100, "raman_active": false, "kinetic_energy": "H 97%"}, {"frequency_cm-1": 505, "symmetry": "B2u", "relative_intensity": null, "raman_active": false, "kinetic_energy": "H 100%"}, {"frequency_cm-1": 620, "symmetry": "A2u (∥ c)", "relative_intensity": 64, "raman_active": false, "kinetic_energy": "H 94%"}, {"frequency_cm-1": 821, "symmetry": "A2u (∥ c)", "relative_intensity": 31, "raman_active": false, "kinetic_energy": "H 99%", "motion": "stretches Ca–H"}, {"frequency_cm-1": 919, "symmetry": "A1g", "relative_intensity": null, "raman_active": true, "kinetic_energy": "H 100%", "motion": "stretches Ca–H"}, {"frequency_cm-1": 1038, "symmetry": "Eu (⊥ c)", "relative_intensity": 46, "raman_active": false, "kinetic_energy": "H 99%", "motion": "stretches Ca–H"}]}, "structure": {"cell": {"a": 4.59, "c": 15.526}, "sites": [["Cs", "4e", 0, 0, 0.352], ["Ca", "2a", 0, 0, 0], ["H", "4c", 0, 0.5, 0], ["H", "4e", 0, 0, 0.1481]], "relaxed_in": "r²SCAN", "starting_structure": "a calculated one from the Materials Project"}, "ground_state": {"method": "r²SCAN", "program": "dft", "energy_above_hull_meV_per_atom": 0, "magnetic_order": "none"}, "notes_on_the_results": {"notes": ["The Born charges, as means over directions and each element's atoms, are 1.11 for Cs, 1.81 for Ca and −1.01 for H."]}, "run_times": {"this_property": ["r²SCAN DFPT Γ-point phonons, permittivity and Born charges with their ground state (7 atoms, 75 k-points, further k-points of its own for the field's response): 12 s on 4 vCPUs (AMD EPYC 9R45)."]}}